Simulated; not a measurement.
{"formula": "TlAg2InCl6", "space_group": "R3", "property": "spin–orbit splittings at the band edges", "method": {"name": "r²SCAN with spin–orbit coupling", "program": "dft", "known_error": "In our tests on 11 semiconductors with no atom heavier than tellurium, r²SCAN's split-off energies were typically 5% under the measured ones (in Carrier and Wei, arXiv:cond-mat/0403409), while its gaps are usually too narrow, and its spin splittings have had only one test against measurement (Sakano et al., arXiv:1205.3005)."}, "notes": ["The bands, and so the gap, were made self-consistent with spin–orbit coupling, with no atom moved.", "Coordinates of k are in the reciprocal axes of the conventional cell.", "The remaining notes are on the crystal's structure and ground state.", "r²SCAN+rVV10 puts Cu's and Ag's filled d levels too high, so such a compound's gap is typically 1 to 2 eV too narrow, and can close."], "values": {"r²SCAN_gap_without_the_coupling_eV": 2.57, "r²SCAN_gap_with_the_coupling_eV": 2.54, "valence_top_at": "near k = (0, 0.49, 0.93)", "conduction_bottom_at": "near k = (0, 0.03, 0.01)", "valence_spin_splitting_meV": 4, "valence_spin_splitting_coefficient_α_eV_Å": 0.13, "conduction_spin_splitting_meV": 12, "conduction_spin_splitting_coefficient_α_eV_Å": 0.2}, "structure": {"cell": {"a": 6.854, "c": 19.068}, "sites": [["Tl", "3a", 0, 0, 0], ["Ag", "3a", 0, 0, 0.1824], ["Ag", "3a", 0, 0, 0.7113], ["In", "3a", 0, 0, 0.5227], ["Cl", "9b", 0.0138, 0.3159, 0.4499], ["Cl", "9b", 0.0833, 0.7361, 0.2717]], "relaxed_in": "r²SCAN+rVV10", "starting_structure": "a calculated one from the Alexandria database"}, "ground_state": {"method": "r²SCAN+rVV10", "program": "dft", "energy_above_hull_meV_per_atom": 36, "magnetic_order": "none"}, "notes_on_the_results": {"notes": ["Without the coupling, neither edge is a threefold level that lies clear of the other bands, so no split-off energy is given.", "Spins at the valence edge: the band's two branches lie 3.7 meV apart. The edge lies 0.027 Å⁻¹ from the zone-boundary point k = (0, 0.5, 1), where time reversal makes them meet, and 1.1 meV higher than the band there. Near that point they part by 2αk, with a linear coefficient α of 0.13 eV Å roughly along [0 3 −2], 0.07 roughly along [1 0 0], and next to nothing at right angles to both. The edge's offset is partly in a direction with less splitting, and parts the levels only as 0.015 Å⁻¹ would at the largest α. The spins mix Rashba's pattern with a radial one. Their component along any one axis makes up at most 79% of their squared length, with each direction of k weighted by its splitting squared. The points that are equivalent to it, or nearly, have other axes, and over them all the share is 52%. Rashba's pattern makes up 34% of the spins' squared length, with the same weights.", "Spins at the conduction edge: the band's two branches lie 12 meV apart. The edge lies 0.030 Å⁻¹ from Γ, where time reversal makes them meet, and 2.1 meV lower than the band there. Near Γ they part by 2αk, with a linear coefficient α of 0.20 eV Å across [0 0 1] and next to nothing along it. The spins circle round the point at right angles to k, in Rashba's pattern. Their component along any one axis makes up at most 50% of their squared length, with each direction of k weighted by its splitting squared. Rashba's pattern makes up 86% of the spins' squared length, with the same weights."]}, "run_times": {"this_property": ["r²SCAN single point, 2 runs (10 atoms): 10 s (50 k-points) and 20 s (196 k-points) on 4 vCPUs (Intel Xeon).", "r²SCAN single point with band energies, 3 runs (10 atoms, 50 k-points): from 11 s (bands at 7 k-points) to 17 s (bands at 41 k-points) on 4 vCPUs (Intel Xeon), summing to 44 s.", "r²SCAN+SOC single point with band energies (10 atoms, 50 k-points, with a search for the band edges over many further k-points): 39 s on 16 vCPUs (Intel Xeon).", "Together these used 15 vCPU-minutes."]}}